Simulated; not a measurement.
{"formula": "BiF5", "space_group": "I4/m", "property": "surface energy and band edges", "of": {"face": "(2 1 0)", "termination": "2 F (out of BiF5), with BiF3 (out of BiF5) at 1.40 Å and BiF5 at 2.80 Å beneath it as cut"}, "method": {"name": "r²SCAN+rVV10 on a slab, with HSE06 for the band edges that are marked so", "program": "dft", "known_error": "In our tests on ten faces, ionisation energies were on average 0.4 eV off in HSE06 and 0.8 in r²SCAN, and up to 1.1 and 1.7 too low (MgO), and seven faces' affinities 0.3 and 0.4 eV off on average, and up to 0.9 and 1.2; the surface energy is untested."}, "notes": ["Layers, chains or molecules can stay where the learned potential left them, with forces under the limit, so the outer atoms' moves are unsure.", "The cut isn't flat, but goes round some atoms.", "The cut breaks no bond between nearest neighbours.", "The slab is bare and stoichiometric. A learned potential (PET-OMat) chose its cut and starting positions, from which r²SCAN+rVV10 relaxed it, with its middle held. A reconstruction may have been missed.", "The remaining notes are on the crystal's structure and ground state.", "The gap of a halide in r²SCAN+rVV10 is typically 25 to 35% too narrow, by our tests."], "caution": "The crystal's structure or ground state is in some doubt; see the notes after the results.", "structure": {"cell": {"a": 6.29, "c": 4.26}, "sites": [["Bi", "2a", 0, 0, 0], ["F", "2b", 0, 0, 0.5], ["F", "8h", 0.1019, 0.2955, 0]], "relaxed_in": "r²SCAN+rVV10", "starting_structure": "a measured one from the Crystallography Open Database", "slab": {"atoms": 72, "thickness_A": 16.9, "surface_cell": {"a": 4.26, "b": 14.06, "gamma": 90.0}}}, "values": {"surface_energy_J_per_m2": 0.18, "ionisation_energy_eV": 11.05, "electron_affinity_eV": 8.31, "ionisation_energy_hse06_eV": 12.22, "electron_affinity_hse06_eV": 8.11, "gap_at_face_eV": 2.74, "tensile_surface_stress_averaged_over_directions_N_per_m": 0.0, "outer_atoms_move_out_from_slab_middle_A": {"F": -0.03}}, "ground_state": {"method": "r²SCAN+rVV10", "program": "dft", "energy_above_hull_meV_per_atom": 0, "magnetic_order": "none"}, "notes_on_the_results": {"notes": ["The values leave out spin–orbit coupling, which takes the crystal's gap from 2.74 to 2.78 eV, and can move both band edges.", "The remaining notes are on the crystal's structure and ground state.", "Its volume ends 8% smaller than in the measured structure from which it began. The calculation leaves out thermal and zero-point expansion.", "Learned potentials relaxed some other structures of this formula and put them higher, and DFT didn't calculate them, so one may still be lower."]}, "run_times": {"this_property": ["The learned potential PET-OMat, first guess at the structure, which DFT may not use (6 atoms): 8 s on 4 vCPUs (Intel Xeon).", "The learned potential PET-OMat, screening and relaxations of candidate slabs, 3 runs (at most 128 atoms): from 57 s (1 face) to 4.8 min (14 faces) on 16 vCPUs, summing to 7.9 min.", "r²SCAN+rVV10 relaxation in a fixed cell, 6 runs (cell with vacuum): from 8 s (18 atoms, 16 k-points, 4 steps) to 49 s (72 atoms, 8 k-points, 5 steps) on 16 vCPUs (AMD EPYC), summing to 2.3 min.", "r²SCAN+rVV10 single point, 7 runs: from 7 s (6 atoms, 150 k-points) to 28 s (48 atoms, 3 k-points, cell with vacuum) on 4 vCPUs (AMD EPYC), summing to 92 s.", "r²SCAN+rVV10 single point, 5 runs (cell with vacuum): from 10 s (30 atoms, 25 k-points) to 19 s (72 atoms, 10 k-points) on 16 vCPUs (AMD EPYC), summing to 74 s.", "r²SCAN+rVV10 single point with band energies, 3 runs (cell with vacuum): from 22 s (30 atoms, 25 k-points, bands at 43 k-points) to 62 s (72 atoms, 10 k-points, bands at 21 k-points) on 16 vCPUs (AMD EPYC), summing to 1.9 min.", "r²SCAN+rVV10 single point with band energies, 2 runs (6 atoms, bands at 1 k-point): 5 s (6×6×6 k-mesh) and 5 s (5×5×5 k-mesh) on 4 vCPUs (AMD EPYC).", "HSE06 single point with band energies (6 atoms, 6×6×6 k-mesh, bands at 1 k-point): 11 s on 16 vCPUs (AMD EPYC).", "HSE06 single point, 3 runs (cell with vacuum): from 32 s (18 atoms, 9 k-points) to 5.4 min (48 atoms, 3 k-points) on 16 vCPUs (AMD EPYC), summing to 7.7 min.", "Together these used 5.8 vCPU-hours.", "These runs were for 3 cuts of its faces together."]}}